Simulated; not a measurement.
{"material": "P4/nmm ZrSiS(001) on I4/mcm Ta₂Ni(110)", "family": "joints between two conductors", "design": {"substrate": "Ta2Ni", "film": "ZrSiS", "fit": 1}, "method": "One abrupt interface between two stoichiometric slabs in vacuum, at 0 K, with the film strained to the substrate. Indices are on the axes of each space group's standard setting. Each crystal was relaxed beforehand in r²SCAN+rVV10 in VASP. The learned potential PET-MAD ranked its faces and endings, and with D3 chose the arrangement, and but for magnetic metals and some other magnets set the film's thinning and inner displacements and each slab's far face, which DFT holds as they are. r²SCAN+rVV10 in our DFT code (PAW, 480 eV, dipole correction) relaxed up to 6 Å on each side of the interface, and the same atoms of each slab alone, for up to three pairs of endings. The values are those of the pair with the highest work of separation less the cost of its two cuts, which is the potential's less what the bare slabs gain in DFT.", "check_against_measurements": {"summary": "The works were compared with published values for 30 pairs. The 6 pairs of solid elements, whose values rest on estimated surface energies, were 0.27 J/m² off (root mean square), but the 24 of a metal on a carbide, nitride or boride, mostly measured as liquid drops and then raised by 28% (the median by which the solid metals' calculated surface energies exceed their liquids' measured surface tensions), were 1.3 J/m² too high on average, and their differences hardly beat predicting none (1.15 against 1.26 J/m²). The work functions of 41 faces, nearly all of elements, were 0.31 eV off, and 0.11 eV too low on average. Works between other compounds, and the distance, are unchecked. About a fifth of the library was added after this comparison: most of its magnets, ordered alloys and semimetals, every crystal of over 24 atoms, and those with Pr, Nd or a noble gas.", "properties": {"work of separation": {"bar": "missed, with an error in a change of 1.18 J/m², against a bar of 0.45 and 1.44 for predicting no change", "least_change_taken_as_resolved": "1.45 J/m²"}, "contact potential": {"bar": "missed, with an error in a change of 0.41 eV, against a bar of 0.30 and 0.82 for predicting no change", "least_change_taken_as_resolved": "0.45 eV"}}}, "warnings": ["Nothing tests how far the two crystals would react in time, or whether this interface could be grown. Other faces, endings or oxygen contents can give very different values."], "caution": "Some of these results are doubtful; see the notes after them.", "substrate": {"formula": "Ta2Ni", "space_group": "I4/mcm", "lattice_lengths_A": [6.167, 6.167, 4.831], "face": "(110)", "cells_in_the_ending": 1, "outer_planes_before_relaxing": "Ta₂, Ta at 1.4 Å, Ni₂ at 2.2 Å, Ta at 3.0 Å", "on_the_relaxed_bare_face": "each element's outermost atom lies at a depth of 0.0 Å for Ta and 2.1 Å for Ni", "bare_work_function_eV": 3.96}, "film": {"formula": "ZrSiS", "space_group": "P4/nmm", "lattice_lengths_A": [3.544, 3.544, 8.116], "face": "(001)", "cells_in_the_ending": 1, "outer_planes_before_relaxing": "S, Zr at 0.9 Å", "on_the_relaxed_bare_face": "each element's outermost atom lies at a depth of 0.0 Å for S, 1.0 Å for Zr and 3.1 Å for Si", "note": "The lattice lengths are the unstrained crystal's, and the bare levels the strained film's.", "bare_work_function_eV": 4.82}, "fit": "5 cells of ZrSiS(001) on 3 of Ta₂Ni(110), with [110] along [1-1-1], in 63.2 Å² and 114 atoms; the film is strained by +2.4% and −1.7% in the plane and +0.0% along its normal", "values": {"work_of_separation_J_per_m2": 2.88, "shortest_distance_across_A": 2.44, "contact_potential_eV": 0.86}, "standard_errors": {}, "definitions": {"work_of_separation_J_per_m2": "The energy to part the interface into two relaxed slabs, with the film still strained.", "shortest_distance_across_A": "The shortest distance between an atom of the substrate and one of the film.", "contact_potential_eV": "The film's work function less the substrate's, on the bare faces that join."}, "search": ["the learned potential PET-MAD, with D3's dispersion, relaxed 30 placings of 3 pairs of endings, and has a work of separation of 3.10 J/m² for this one", "Ta₂Ni ends, before relaxing and in one cell of its face, in Ta₂, Ta at 1.4 Å, Ni₂ at 2.2 Å, Ta at 3.0 Å", "ZrSiS ends, before relaxing and in one cell of its face, in S, Zr at 0.9 Å"], "other_endings": ["in the same DFT with Ta₂Ni ending in Ni₂, Ta at 0.8 Å, Ta₂ at 2.2 Å, which ranks 0.99 J/m² behind: contact potential +0.45 eV and work of separation 2.07 J/m², with a bare work function of 4.36 eV for Ta₂Ni and S–Ni nearest across (its joined cell's furthest atom, of Ni, moved 0.22 Å)", "in the same DFT with Ta₂Ni ending in Ta, Ni₂ at 0.8 Å, Ta at 1.6 Å, Ta₂ at 3.0 Å, which ranks 1.14 J/m² behind: contact potential +0.81 eV and work of separation 1.73 J/m², with a bare work function of 4.01 eV for Ta₂Ni and S–Ni nearest across (its joined cell's furthest atom, of Ta, moved 0.32 Å)"], "bonding": "shortest distance across 2.44 Å (S–Ta, the film's atom first); contacts within 1.17 times their covalent radii and 0.7 Å of both atoms' shortest: S–Ta 15.8 per nm² at 2.44–2.71 Å", "structure": {"cell_A": [[-2.416, 4.36, 0.0], [-12.078, -4.36, 0.0], [0.0, 0.0, 40.96]], "symbols": "Ta Ni Ni Ta Ta Ta Ta Ni Ni Ta Ta Ta Ta Ni Ni Ta Ta Ta Ta Ni Ni Ta Ta Ta Ta Ni Ni Ta Ta Ta Ta Ni Ni Ta Ta Ta Ta Ni Ni Ta Ta Ta Ta Ni Ni Ta Ta Ta Ta Ni Ni Ta Ta Ta S Zr Si Si Zr S S Zr Si Si Zr S S Zr Si Si Zr S S Zr Si Si Zr S S Zr Si Si Zr S S Zr Si Si Zr S S Zr Si Si Zr S S Zr Si Si Zr S S Zr Si Si Zr S S Zr Si Si Zr S", "substrate_atoms": 54, "positions_from_the_learned_potential_A": [[-7.25, 2.18, 6.75], [-1.21, 0.0, 7.21], [-3.63, 0.0, 7.21], [-4.83, 2.18, 8.09], [-4.84, -0.79, 9.42], [-7.25, 0.8, 9.42], [-4.83, 2.18, 10.79], [-3.62, -0.0, 11.57], [-1.21, -0.0, 11.57], [-7.25, 2.18, 12.36], [-2.43, -0.82, 13.73], [-4.84, 0.78, 13.76], [-7.25, 2.18, 15.19], [-1.21, -0.02, 15.84], [-3.6, -0.03, 15.92], [-4.78, 2.12, 16.83], [-4.74, -0.81, 18.04], [-7.35, 0.79, 18.04], [-2.42, 2.18, 6.75], [-10.87, 0.0, 7.21], [-13.29, 0.0, 7.21], [-12.08, -2.18, 8.09], [-2.42, 3.57, 9.42], [-2.42, 0.8, 9.42], [-12.08, -2.18, 10.79], [-13.29, -0.0, 11.57], [-10.87, -0.0, 11.57], [-2.42, 2.18, 12.36], [-12.07, -0.8, 13.69], [-12.09, -3.56, 13.69], [-2.43, 2.15, 15.1], [-10.86, 0.01, 15.84], [-13.29, -0.0, 15.77], [-12.08, -2.18, 16.65], [-2.35, 3.55, 17.82], [-2.28, 0.78, 18.01], [-9.67, -2.18, 6.75], [-6.04, 0.0, 7.21], [-8.46, 0.0, 7.21], [-7.25, -2.18, 8.09], [-9.67, -0.79, 9.42], [-12.08, 0.8, 9.42], [-7.25, -2.18, 10.79], [-8.45, -0.0, 11.57], [-6.04, -0.0, 11.57], [-9.66, -2.18, 12.36], [-7.24, -0.78, 13.76], [-9.65, 0.82, 13.73], [-9.65, -2.15, 15.1], [-6.04, -0.0, 15.96], [-8.48, 0.02, 15.92], [-7.3, -2.13, 16.83], [-9.81, -0.79, 18.0], [-12.15, 0.8, 17.82], [-0.49, 0.43, 34.21], [-10.39, -2.62, 33.26], [-13.29, -0.01, 31.11], [-12.08, -2.19, 31.09], [-0.49, 0.43, 28.94], [-10.39, -2.62, 28.06], [-0.49, 0.43, 26.08], [-10.39, -2.62, 25.2], [-13.29, -0.01, 23.02], [-12.08, -2.19, 23.01], [-0.5, 0.4, 20.86], [-10.33, -2.51, 19.96], [-3.87, 1.3, 34.21], [-1.69, 2.61, 33.26], [-2.18, 0.87, 31.11], [-3.39, 3.05, 31.09], [-3.87, 1.3, 28.94], [-1.69, 2.61, 28.06], [-3.87, 1.3, 26.08], [-1.7, 2.61, 25.2], [-2.18, 0.86, 23.03], [-3.39, 3.05, 23.03], [-3.9, 1.29, 20.9], [-1.76, 2.5, 19.96], [-8.22, -1.31, 34.21], [-6.04, -0.01, 33.26], [-6.53, -1.75, 31.11], [-7.73, 0.43, 31.09], [-8.22, -1.31, 28.94], [-6.04, -0.01, 28.06], [-8.22, -1.31, 26.08], [-6.04, -0.01, 25.2], [-6.53, -1.75, 23.06], [-7.74, 0.43, 23.05], [-8.19, -1.3, 20.9], [-6.05, -0.01, 20.02], [-7.25, 2.18, 34.21], [-2.66, -0.88, 33.26], [-5.56, 1.74, 31.11], [-4.35, -0.44, 31.09], [-7.25, 2.17, 28.94], [-2.66, -0.88, 28.06], [-7.25, 2.17, 26.08], [-2.66, -0.88, 25.2], [-5.56, 1.74, 23.06], [-4.36, -0.44, 23.05], [-7.26, 2.17, 20.94], [-2.78, -0.89, 19.87], [-11.6, -0.44, 34.21], [-9.43, 0.87, 33.26], [-9.91, -0.88, 31.11], [-8.7, -3.06, 31.09], [-11.6, -0.44, 28.94], [-9.42, 0.87, 28.06], [-11.6, -0.44, 26.08], [-9.43, 0.87, 25.2], [-9.91, -0.88, 23.03], [-8.7, -3.06, 23.03], [-11.59, -0.41, 20.86], [-9.32, 0.88, 19.88]], "relaxed_positions_A": [[-7.25, 2.18, 6.75], [-1.21, 0.0, 7.21], [-3.63, 0.0, 7.21], [-4.83, 2.18, 8.09], [-4.84, -0.79, 9.42], [-7.25, 0.8, 9.42], [-4.83, 2.18, 10.79], [-3.62, 0.0, 11.57], [-1.21, 0.0, 11.57], [-7.25, 2.18, 12.36], [-2.44, -0.81, 13.73], [-4.83, 0.78, 13.77], [-7.25, 2.18, 15.21], [-1.22, -0.01, 15.86], [-3.61, -0.02, 15.97], [-4.78, 2.15, 16.89], [-4.77, -0.79, 18.07], [-7.31, 0.79, 18.07], [-2.42, 2.18, 6.75], [-10.87, 0.0, 7.21], [-13.29, 0.0, 7.21], [-12.08, -2.18, 8.09], [-2.42, 3.57, 9.42], [-2.42, 0.8, 9.42], [-12.08, -2.18, 10.79], [-13.29, 0.0, 11.57], [-10.87, 0.0, 11.57], [-2.42, 2.18, 12.36], [-12.07, -0.79, 13.7], [-12.09, -3.57, 13.7], [-2.44, 2.16, 15.12], [-10.86, 0.01, 15.86], [-13.29, -0.0, 15.8], [-12.08, -2.18, 16.69], [-2.35, 3.56, 17.9], [-2.25, 0.82, 18.04], [-9.67, -2.18, 6.75], [-6.04, 0.0, 7.21], [-8.46, 0.0, 7.21], [-7.25, -2.18, 8.09], [-9.67, -0.79, 9.42], [-12.08, 0.8, 9.42], [-7.25, -2.18, 10.79], [-8.45, 0.0, 11.57], [-6.04, 0.0, 11.57], [-9.66, -2.18, 12.36], [-7.24, -0.78, 13.77], [-9.64, 0.81, 13.73], [-9.64, -2.16, 15.12], [-6.04, -0.0, 15.98], [-8.47, 0.02, 15.97], [-7.3, -2.15, 16.89], [-9.83, -0.83, 18.04], [-12.15, 0.79, 17.89], [-0.49, 0.43, 34.32], [-10.39, -2.62, 33.37], [-13.29, -0.0, 31.22], [-12.08, -2.18, 31.21], [-0.48, 0.43, 29.06], [-10.39, -2.62, 28.18], [-0.49, 0.43, 26.19], [-10.39, -2.62, 25.31], [-13.29, -0.0, 23.12], [-12.08, -2.18, 23.09], [-0.52, 0.4, 20.96], [-10.33, -2.53, 20.02], [-3.87, 1.31, 34.32], [-1.69, 2.61, 33.37], [-2.18, 0.87, 31.22], [-3.39, 3.05, 31.21], [-3.87, 1.3, 29.06], [-1.69, 2.61, 28.18], [-3.87, 1.3, 26.19], [-1.69, 2.61, 25.31], [-2.19, 0.86, 23.12], [-3.4, 3.05, 23.11], [-3.89, 1.27, 20.96], [-1.76, 2.53, 20.02], [-8.22, -1.31, 34.32], [-6.04, -0.0, 33.37], [-6.53, -1.75, 31.22], [-7.73, 0.43, 31.21], [-8.22, -1.31, 29.06], [-6.04, -0.0, 28.18], [-8.22, -1.31, 26.19], [-6.04, -0.0, 25.31], [-6.53, -1.76, 23.15], [-7.74, 0.42, 23.13], [-8.2, -1.28, 20.96], [-6.04, -0.0, 20.07], [-7.25, 2.18, 34.32], [-2.66, -0.88, 33.37], [-5.56, 1.74, 31.22], [-4.35, -0.44, 31.21], [-7.25, 2.18, 29.06], [-2.66, -0.88, 28.18], [-7.25, 2.18, 26.19], [-2.66, -0.88, 25.31], [-5.56, 1.75, 23.15], [-4.35, -0.43, 23.13], [-7.25, 2.18, 21.01], [-2.75, -0.91, 19.87], [-11.6, -0.44, 34.32], [-9.42, 0.87, 33.37], [-9.91, -0.88, 31.22], [-8.7, -3.06, 31.21], [-11.6, -0.44, 29.06], [-9.42, 0.87, 28.18], [-11.6, -0.44, 26.19], [-9.42, 0.87, 25.31], [-9.9, -0.87, 23.12], [-8.69, -3.06, 23.11], [-11.57, -0.4, 20.96], [-9.34, 0.91, 19.87]], "largest_force_eV_per_A": 0.022}, "notes_on_the_results": {"warnings": ["ZrSiS has few states at its Fermi level, which its faces, strain or doping can therefore move, and it's calculated without spin–orbit coupling."]}, "run_times": ["structure search with the learned potential PET-MAD and D3 (114 atoms): 127 s on 16 vCPUs (Intel Xeon).", "r²SCAN+rVV10 relaxation of a slab in our DFT code, 7 runs (54 to 114 atoms): 54 to 452 s each on 16 vCPUs (AMD EPYC, Intel Xeon).", "r²SCAN+rVV10 single point of a slab in our DFT code, 3 runs (114 atoms): 332 to 359 s each on 60 vCPUs (AMD EPYC, Intel Xeon).", "r²SCAN+rVV10 single point of a slab in our DFT code, 4 runs (54 to 60 atoms): 116 to 368 s each on 16 vCPUs (AMD EPYC, Intel Xeon)."]}